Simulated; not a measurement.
{"formula": "TiCu2Au", "space_group": "F-43m", "property": "Mössbauer parameters", "of": {"nucleus": "197Au"}, "method": {"name": "r²SCAN", "program": "dft", "known_error": "In our tests on ten salts, and no alloy, its splittings missed the measured ones by 0.4 mm/s on average, and by as much where they were small."}, "notes": ["The parameters are for atoms at rest. They are calculated with harder PAW data than usual. Velocities are for the γ ray of 77.3 keV.", "The line was fitted to shifts from −1.47 to +2.45 mm/s, so one outside that range may be further off.", "The values leave out spin–orbit coupling."], "values": {"sites": {"Au": {"isomer_shift_mm_per_s": null, "quadrupole_splitting_mm_per_s": 0}}}, "structure": {"cell": {"a": 6.105}, "sites": [["Ti", "4a", 0, 0, 0], ["Cu", "4b", 0.5, 0.5, 0.5], ["Cu", "4c", 0.25, 0.25, 0.25], ["Au", "4d", 0.75, 0.75, 0.75]], "relaxed_in": "r²SCAN", "starting_structure": "a calculated one from the Open Quantum Materials Database"}, "ground_state": {"method": "r²SCAN", "program": "dft", "energy_above_hull_meV_per_atom": 81, "magnetic_order": "none"}, "notes_on_the_results": {"notes": ["At Au the isomer shift comes out as +5.37 mm/s.", "By Löwdin's projections, Au's d orbitals hold 9.55 electrons. These counts move charge from anions to cations, so they compare only between sites with like neighbours, and to about 0.03 electron.", "The isomer shift is against a source in Pt, from the density at the nucleus by a straight line that is fitted to the measured shifts of 12 sites. It misses those by nearly a fifth of their range, so the shift isn't given as a value."]}, "run_times": {"this_property": ["r²SCAN single point with electric field gradients, 2 runs (4 atoms, 800 eV cutoff): 56 s (19×19×19 k-mesh) and 2.0 min (26×26×26 k-mesh) on 4 vCPUs (Intel Xeon).", "r²SCAN single point (4 atoms, 16×16×16 k-mesh): 22 s on 4 vCPUs (Intel Xeon).", "Together these used 13 vCPU-minutes."]}}